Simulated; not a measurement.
{"formula": "Sr2YSbO6", "space_group": "Fm-3m", "property": "barrier to an ion's migration", "of": {"ion": "O", "charge": -2, "mechanism": "interstitial", "path": "the easiest"}, "method": {"name": "a search for hops in the learned potential PET-MAD, which gave no path to be calculated in r²SCAN", "program": "UPET 0.3.1 and ASE 3.30", "known_error": "For insulators' own interstitials we have compared only four barriers with measurements, and plain r²SCAN was 0.2 to 0.4 eV too low for F in three fluorites, and 0.06 for Ag in AgBr."}, "notes": ["Within one search, any second potential only recalculates the energies, with no atom moved, and its figures aren't given here.", "The values leave out spin–orbit coupling.", "The remaining notes are on the crystal's structure and ground state.", "A real form can lie above another if it is made at high pressure or temperature. DFT can also misrank two forms, as r²SCAN puts rutile above anatase, and hcp Co above bcc.", "The gap in r²SCAN is typically 20 to 30% too narrow, by our tests."], "caution": "The crystal's structure or ground state is in some doubt; see the notes after the results.", "structure": {"cell": {"a": 8.308}, "sites": [["Sr", "8c", 0.25, 0.25, 0.25], ["Y", "4a", 0, 0, 0], ["Sb", "4b", 0.5, 0.5, 0.5], ["O", "24e", 0.2632, 0, 0]], "relaxed_in": "r²SCAN", "starting_structure": "a calculated one from the Materials Project"}, "values": {"barrier_eV": null}, "ground_state": {"method": "r²SCAN", "program": "dft", "energy_above_hull_meV_per_atom": 48, "magnetic_order": "none"}, "notes_on_the_results": {"notes": ["No barrier is given, since the perfect crystal is unstable in the learned potential PET-MAD: relaxed from small random shifts, its atoms end up to 0.5 Å from their sites, and its energy falls by 52 meV per atom, which is too far for the search to follow hops between those sites. That rests on structures that the potential relaxed and DFT didn't.", "The remaining notes are on the crystal's structure and ground state.", "The crystal lies 48 meV per atom above another structure of this formula, one from the Materials Project in space group P2_1/c."]}, "run_times": {"this_property": ["The learned potential PET-MAD, relaxations and nudged elastic bands for an interstitial's hops, unfinished (81 atoms): 39 s on 16 vCPUs (AMD EPYC)."]}}